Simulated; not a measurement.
{"film": "amorphous In–W oxide (In:W = 5:1)", "defect": "one added H", "method": "Plane-wave PAW DFT in our DFT code, at the one k-point (¼, ¼, ¼) and at the film's own fixed lattice. r²SCAN found the structures, with the middle of a smooth cutoff at 330 eV in the searches and then at 540 eV. HSE06, DD-PBE0 and HISS are single points at those structures, at 510 eV. DD-PBE0 has 1/ε∞ = 0.258 of exact exchange, by the film's calculated ε∞, and HISS is a double range-separated hybrid. An even number of electrons was relaxed without spin, and then tested for a lower magnetic state in r²SCAN, but in the hybrids' single points only at saddles with a narrow gap, and where W has about a fifth or more of r²SCAN's highest filled level. \"HSE06, relaxed\" is no single point, but has each structure converged again in HSE06. At each charge DFT relaxed starting structures about the site, and for a full shell that stayed there a learned potential proposed more. The lowest form at the site was taken, which needn't be the lowest in the cell. Where hops were searched, it then settled, step by step, into any lower minimum that it reaches with its electrons kept, either over less than 0.2 eV or, if that minimum is no hop away, by a way no higher than its lowest hop. Values are for the settled form unless they say otherwise. No search was made for single electrons on one or two W ions, which r²SCAN may not hold. H was searched throughout one sphere, of radius 3.5 Å about an O, so its forms lie at different places. At +1 it's a hydroxyl. At −1 it was searched as H⁻ on metal, and separately as a hydroxyl beside two electrons that metals trap within 4.2 Å of the H, and a level takes the lower of those in each method unless it says otherwise. That second search mostly began by drawing two metals together as the O between them made way, or by making room for a lone pair on any Sn, Sb or Ge. It had no learned potential, hops or settling, so how fast its form arises is unknown, and charge 0 wasn't started from it. A formation energy has the Fermi level at the conduction edge, counts O from ½O₂ and H from ½H₂ at rest, and has Kumagai and Oba's correction for a charge's images. A level (q/q′) is the Fermi level at which those charges tie. Levels are counted from the same method's conduction edge in the perfect cell, with its atoms at rest, so a negative one is in the gap and a positive one in the band. A hop moves an O or H by over 1.5 Å to another site, or changes what an H is bonded to. It keeps any trapped electrons at every minimum and saddle on its way, and in r²SCAN has a barrier back of at least 0.15 eV. Its barrier is r²SCAN's highest saddle over the start, with no zero-point energy or correction for images. Where it has several, those within 0.1 eV of that one were tested too, and some lower ones, as where its prefactor is large. Its rate adds the waiting time over any of them that lengthens the wait by a quarter or more in some method. An untested one may still be the slowest. A rate is along that one way, and counts no time in any minimum but the start. A hop's end may fall further. A single hop may be undone, so these aren't the activation energies of diffusion. Rates are from harmonic transition-state theory with quantum modes and no thermal expansion, times Skodje and Truhlar's tunnelling factor for a parabolic barrier. A prefactor is one saddle's rate divided by exp(−barrier/kT), so it includes the zero-point energy, which the barrier leaves out. Every method's rate has r²SCAN's prefactor, in which any other mode within 15 cm⁻¹ of zero counts as 15. A site that has no such form, as one that traps nothing, has no value. A hop is a site's lowest of its sort in r²SCAN, even where the defect would sooner ionise. A site has no value where none of that sort was converged, and may have none where its search suggests a lower one, so those that have one needn't be typical. Nor has it one in a method in which the hop is shallow, with a filled level at its start or a counted saddle over the conduction edge or within 0.3 eV of it. Two sites of a cell that give the same values, as where they lead to one form, count once. Each quantity is over the sites that have it in all the methods shown, and a method that lacks over a fifth of its sites isn't shown. Sites are grouped by the metals about the vacant site, the hydroxyl's O or the hydride, and for a level about the O that was taken out.", "film's_making": "The film is modelled by 6 cubic and periodic cells of 165 atoms, with no surface and no hydrogen of their own. They're fully oxidised (In at +3, W at +6), so no cation dopes them, and they have no carriers. A learned potential cooled each from a melt, at 30 K/ps from 1,900 to 700 K, at no pressure. Its cations began mixed at random, and cells so small can't show whether they would separate. r²SCAN relaxed the cells to zero pressure, though a cube keeps a shear stress, mostly of 1 to 2 GPa, and aged them: it put a vacancy (neutral, and +2) or a proton at each O, or a hydride beside each metal atom, relaxed, undid that and relaxed again, and kept forms that were over 0.04 eV lower with no O–O or metal–metal bond. A wider search can still find lower ones. A sputtered or ALD film isn't made so, and its structure may differ.", "known_errors": {"levels": "A random sample of defects was repeated, across some tens of amorphous oxides of In or Sn with various other cations. At the same structures, 34 r²SCAN levels differed in VASP by 0.03 eV, and 70 formation energies by 0.05 (root mean squares; 2 and 4% of the gap). From each method's conduction edge, 136 levels lay on average 0.53 eV higher in r²SCAN than in the RPA with G₀W₀'s edge, and 0.38 higher in HSE06 (20 and 14% of G₀W₀'s gap). DD-PBE0's and HISS's differed from the RPA's by 2 and 4% of it (root mean squares), though their gaps are 19 and 23% wider. None of those was a one-electron level, or that of a hydroxyl's own search. At 16 sites in ten oxides with other cations than In, Ga and Zn, about 50% more starts were added to r²SCAN's search for a hydroxyl at −1. Fourteen kept their energy within 0.05 eV. One came out 0.09 eV higher, and one 0.74 lower, which lowers its level by about a third of r²SCAN's gap. The following tests are of the same methods in amorphous In–Ga–Zn oxides. At 34 sites r²SCAN's search was repeated with twice the effort and another seed. Of their 60 forms, 49 kept their energy within 0.05 eV. Seven came out lower, by up to 0.4 eV (about 30% of r²SCAN's gap), and four higher, by up to 0.75. Forms in five compositions were relaxed again in cells eight times as large, in r²SCAN at the lower cutoff and with no new search. Some bare vacancies then gave their electrons to the band, and fell by 0.4 to 1.5 eV (30% of r²SCAN's gap or more), so the small cell can hold forms that a film wouldn't. They were all three neutral ones whose filled level lay within 0.3 eV of the conduction edge, three of 13 from there to 0.7, and seven of nine at +1 within 0.6, but none of 13 deeper forms. With electrons kept at the defect, 39 levels moved by 0.05 eV (root mean square; 4% of that gap), and 81 formation energies by 0.06, but 20 others, in which more than five atoms move over 0.5 Å, by 0.18 (15%). Those tests were made before the hydroxyl was searched at −1. With about twice the starts its energy stayed within 0.05 eV at 17 of 24 sites, fell at six, by up to 0.3 eV (about 25% of r²SCAN's gap), and rose at one, by 0.4. A site then also starts from the whole cell's other minima, which lowered about one in eight, by a median of 0.3 eV and up to 1.2. Others may be missed by as much. In cells eight times as large, 20 forms with two electrons trapped beside one H were relaxed again too. Five of the nine whose filled level lay over r²SCAN's conduction edge or within 0.3 eV of it gave them to the band, but none of 11 deeper ones. With their electrons kept, their levels moved by 0.05 eV (root mean square; 3% of r²SCAN's gap). With the hydroxyl, 13 r²SCAN levels differed in VASP by 0.02 eV (2% of the gap), and 11 lay on average 0.57 eV over the RPA's, HSE06's 0.36 over, DD-PBE0's 0.04 under and HISS's 0.06 over (19, 12, 1 and 2% of G₀W₀'s gap). The correction for images puts its whole charge at the H, which by a model of two point charges lowers its level by about 0.02 eV.", "hops": "A random sample of defects was repeated, across some tens of amorphous oxides of In or Sn with various other cations. At the same structures, 55 r²SCAN barriers differed in VASP by 0.04 eV (root mean square; 5% of their mean). Against the RPA at the same structures, 227 barriers differed by 14% of their mean in r²SCAN, 8% in HSE06, 7% in DD-PBE0 and 18% in HISS (root mean squares). On average r²SCAN's were 7% lower, and HISS's 7% higher. The following tests are of the same methods in amorphous In–Ga–Zn oxides, and not in this film. At 34 sites r²SCAN's search was repeated with twice the effort and another seed. Of their 50 lowest barriers, 37 stayed within 0.05 eV. The rest moved by a median of 24%, and three several-fold, mostly as the defect began in another form. At the full cutoff and with opposite finite differences, 12 hops' r²SCAN prefactors moved by 0.08 of a decade (root mean square; 20%), but the harmonic approximation itself wasn't tested. Converged again in cells eight times as large, in r²SCAN at the lower cutoff, 61 barriers moved by 0.10 eV (root mean square; 12% of their mean), and most where the defect rearranges the film widely. Nine more had saddles whose filled level lay over r²SCAN's conduction edge or within 0.3 eV of it, and at least four of those ionised. Even with their electrons kept at the defect, the nine fell by 25% on average (17% in HSE06 at those structures), and two by over 75%. "}, "lab_check": {"levels": "Nothing that this method gives for defects in this film has been checked against measurements. Against six measured amorphous oxides with Sn or Mg, HSE06's gaps were on average 31% too narrow, and HISS's and DD-PBE0's 12 and 15% off (root mean squares). What follows is of the same method in oxides of In, Ga and Zn alone. We found no measured thermodynamic level or formation energy of this defect in an amorphous film, so those and their trends with composition are unchecked. r²SCAN and HSE06 make H a shallow donor in crystalline ZnO, In₂O₃ and β-Ga₂O₃, as H or muonium is observed to be, while DD-PBE0 and HISS put its (+1/−1) level 0.3 eV under β-Ga₂O₃'s conduction edge. In dense amorphous InGaZnO₄ each method makes the lowest H⁺ stabler than the lowest H⁻ up to the conduction edge, in all eight cells, and in HSE06 no neutral atom was stable at any of 58 sites, as measured carriers and muons imply. A hydroxyl beside two trapped electrons, which was searched after that check, is stabler than the cell's lowest H⁺ at the edge in one of them in DD-PBE0 and HISS, and in none in r²SCAN or HSE06. With no bar set, H⁻'s filled level there (at the 50 or so sites where it stood out from the valence band) was on average 27% shallower in HSE06 than a measured state that grows with H but may be OH's, and 3 to 6% deeper in HISS and DD-PBE0. Five of hydrogen's harmonic wavenumbers in crystalline ZnO and In₂O₃ were 5.3% from measured ones in r²SCAN (root mean square, with the stretches' anharmonicity taken out), which just misses our bar of 5%. HSE06's gap of amorphous InGaZnO₄ is 21% under measured ones, and DD-PBE0's and HISS's are 8 to 9% over.", "hops": "Nothing that this method gives for defects in this film has been checked against measurements. Against six measured amorphous oxides with Sn or Mg, HSE06's gaps were on average 31% too narrow, and HISS's and DD-PBE0's 12 and 15% off (root mean squares). What follows is of the same method in oxides of In, Ga and Zn alone. We found no measurement of single hops in a film, or of H⁻'s, so only H⁺'s long-range diffusion was tested. For H⁺ in crystalline In₂O₃, HSE06's diffusivity at 450 °C was 6 times the measured one, within our bar of 30 times, but its activation energy was 44% (0.21 eV) too high, which misses our bar of 25%. In amorphous InGaZnO₄, HSE06's diffusivity (a geometric mean of eight cells) was off from four measured ones by a factor of 12 (from the logarithms' root mean square), within the bar of 30, being about 12 times too low at 100 °C and 19 times too high at 400. Its activation energy was 54% (0.44 eV) over the slope through those four, which misses the bar of 25%, and the other methods' were 46 to 68% over. The search was widened after the first comparison, in which HSE06 had a factor of 14 and 61%. The four are from one study, by way of a later paper's figure, of films rich in H whose ratio we took to be 1:1:1, and don't lie on one line: deuterium's slope up to 200 °C is 0.89 eV, and H's from 300 °C is 1.29. In crystalline ZnO, where we set no bar as measured slopes disagree, HSE06's diffusivity at 300 °C was about 85 times two measured ones, which traps may lower. Models of films' anneals and transistors' drift that were built on like calculations have missed their tests against measurements."}, "density_g/cm³": 6.73, "sites": "18 in 6 cells, each chosen at random, apart from its cell's others", "of_which_are_in_a_lower_form_of_their_cell,_to_which_the_defect_led,_and_needn't_be_typical": 1, "mean_gap_eV": {"r²SCAN": 1.8, "HSE06": 2.8, "DD-PBE0": 3.59, "HISS": 3.72, "HSE06, relaxed": 2.86}, "sites_that_trap_no_further_electrons_in_r²SCAN,_which_alone_searched_them": 0, "other_sites_by_their_stable_charge_at_the_conduction_edge,_before_any_hop": {"r²SCAN": {"+1": 18}, "HSE06": {"+1": 17, "−1": 1}, "DD-PBE0": {"−1": 10, "+1": 8}, "HISS": {"+1": 10, "−1": 8}, "HSE06, relaxed": {"+1": 16, "−1": 1}}, "sites_whose_lowest_way_out_found_in_r²SCAN_is_to_ionise,_by_charge": {"−1": 3}, "the level (+1/−1) from the conduction edge, in eV": {"sites": 17, "mean": {"r²SCAN": 0.49, "HSE06": 0.34, "DD-PBE0": -0.01, "HISS": 0.09, "HSE06, relaxed": 0.3}, "standard_deviation": {"r²SCAN": 0.14, "HSE06": 0.17, "DD-PBE0": 0.17, "HISS": 0.21, "HSE06, relaxed": 0.17}, "least": {"r²SCAN": 0.1, "HSE06": -0.09, "DD-PBE0": -0.44, "HISS": -0.38, "HSE06, relaxed": -0.11}, "most": {"r²SCAN": 0.69, "HSE06": 0.6, "HISS": 0.44, "HSE06, relaxed": 0.56}, "note": "At 1 of those 17 sites it rests on a form that is shallow in r²SCAN, with a filled level over the conduction edge or within 0.3 eV of it, and half or more of such forms ionised in a larger cell of an In–Ga–Zn oxide."}, "the level (+1/−1) from the conduction edge once each charge has made the most downhill of its lowest few hops, if any, in eV": {"sites": 16, "mean": {"r²SCAN": 0.49, "HSE06": 0.33, "DD-PBE0": -0.01, "HISS": 0.08, "HSE06, relaxed": 0.29}, "standard_deviation": {"r²SCAN": 0.14, "HSE06": 0.17, "DD-PBE0": 0.17, "HISS": 0.21, "HSE06, relaxed": 0.17}, "least": {"r²SCAN": 0.1, "HSE06": -0.09, "DD-PBE0": -0.44, "HISS": -0.38, "HSE06, relaxed": -0.11}, "most": {"r²SCAN": 0.69, "HSE06": 0.6, "HISS": 0.44, "HSE06, relaxed": 0.56}, "note": "At 1 of those 16 sites it rests on a form that is shallow in r²SCAN, with a filled level over the conduction edge or within 0.3 eV of it, and half or more of such forms ionised in a larger cell of an In–Ga–Zn oxide."}, "the formation energy at charge +1, in eV": {"sites": 18, "mean": {"r²SCAN": -0.73, "HSE06": -0.59, "HISS": -0.3, "HSE06, relaxed": -0.55}, "standard_deviation": {"r²SCAN": 0.22, "HISS": 0.28}, "least": {"r²SCAN": -1.12, "HSE06": -1.05, "DD-PBE0": -0.71, "HISS": -0.85, "HSE06, relaxed": -1.0}, "most": {"r²SCAN": -0.23, "HSE06": 0.05, "DD-PBE0": 0.4, "HISS": 0.48, "HSE06, relaxed": 0.08}, "HSE06's_mean_by_the_metals": {"In2W": "-0.54 at 4 sites", "In3": "-0.60 at 12 sites"}}, "the formation energy at charge −1, in eV": {"sites": 17, "mean": {"r²SCAN": 0.26, "HSE06": 0.1, "HISS": -0.1, "HSE06, relaxed": 0.06}, "standard_deviation": {"r²SCAN": 0.27, "HSE06": 0.29, "DD-PBE0": 0.29, "HISS": 0.34, "HSE06, relaxed": 0.28}, "least": {"r²SCAN": -0.44, "HSE06": -0.61, "DD-PBE0": -0.95, "HISS": -0.84, "HSE06, relaxed": -0.62}, "most": {"r²SCAN": 0.58, "HSE06": 0.47, "DD-PBE0": 0.13, "HISS": 0.36, "HSE06, relaxed": 0.44}, "note": "At 1 of those 17 sites it rests on a form that is shallow in r²SCAN, with a filled level over the conduction edge or within 0.3 eV of it, and half or more of such forms ionised in a larger cell of an In–Ga–Zn oxide."}, "the highest filled Kohn–Sham level with over 8% on H, where that is near or over the valence edge, at charge −1, from the conduction edge, in eV": {"sites": 15, "mean": {"HSE06": -2.49, "DD-PBE0": -3.26, "HISS": -3.28, "HSE06, relaxed": -2.53}, "standard_deviation": {"HSE06": 0.22, "DD-PBE0": 0.22, "HSE06, relaxed": 0.22}, "least": {"HSE06": -2.74, "DD-PBE0": -3.51, "HISS": -3.55, "HSE06, relaxed": -2.78}, "most": {"HSE06": -2.1, "DD-PBE0": -2.86, "HISS": -2.82, "HSE06, relaxed": -2.05}, "HSE06's_mean_by_the_metals": {"In2": "-2.52 at 9 sites", "In3": "-2.58 at 3 sites"}, "note": "It leaves out any site whose level is buried in the valence band in one of these methods, and so may be too shallow."}, "the trapped electrons' Kohn–Sham level, where it's the highest filled one, at charge −1, from the conduction edge, in eV": {"sites": 17, "mean": {"r²SCAN": -0.85, "HSE06": -1.42, "DD-PBE0": -2.15, "HISS": -1.9, "HSE06, relaxed": -1.5}, "standard_deviation": {"r²SCAN": 0.28, "HSE06": 0.33, "DD-PBE0": 0.34, "HISS": 0.38, "HSE06, relaxed": 0.29}, "least": {"r²SCAN": -1.24, "HSE06": -1.85, "DD-PBE0": -2.59, "HISS": -2.4, "HSE06, relaxed": -1.92}, "most": {"r²SCAN": -0.21, "HSE06": -0.63, "DD-PBE0": -1.33, "HISS": -0.94, "HSE06, relaxed": -0.86}, "note": "It leaves out any site whose level is buried in the valence band in one of these methods, and so may be too shallow. At 1 of those 17 sites it rests on a form that is shallow in r²SCAN, with a filled level over the conduction edge or within 0.3 eV of it, and half or more of such forms ionised in a larger cell of an In–Ga–Zn oxide."}, "the level (+1/−1) from the conduction edge with H⁻ alone at −1, in eV": {"sites": 17, "mean": {"r²SCAN": 0.88, "HSE06": 0.76, "DD-PBE0": 0.41, "HISS": 0.45, "HSE06, relaxed": 0.72}, "standard_deviation": {"r²SCAN": 0.17, "HSE06": 0.19, "DD-PBE0": 0.2, "HISS": 0.23, "HSE06, relaxed": 0.19}, "least": {"r²SCAN": 0.56, "HSE06": 0.33, "DD-PBE0": -0.03, "HISS": -0.1, "HSE06, relaxed": 0.29}, "most": {"r²SCAN": 1.1, "HSE06": 1.09, "DD-PBE0": 0.75, "HISS": 0.91, "HSE06, relaxed": 1.05}}, "the formation energy at charge −1 with H⁻ alone, in eV": {"sites": 17, "mean": {"r²SCAN": 1.02, "HSE06": 0.93, "DD-PBE0": 0.57, "HISS": 0.61, "HSE06, relaxed": 0.89}, "standard_deviation": {"r²SCAN": 0.27, "HSE06": 0.29, "DD-PBE0": 0.29, "HISS": 0.33, "HSE06, relaxed": 0.29}, "least": {"r²SCAN": 0.6, "HSE06": 0.53, "DD-PBE0": 0.18, "HISS": 0.16, "HSE06, relaxed": 0.48}, "most": {"r²SCAN": 1.65, "HSE06": 1.56, "DD-PBE0": 1.21, "HISS": 1.29, "HSE06, relaxed": 1.54}, "HSE06's_mean_by_the_metals": {"In2": "0.84 at 10 sites", "In3": "0.95 at 3 sites"}}, "the energy at charge −1 of the hydroxyl beside trapped electrons, over H⁻'s, in eV": {"sites": 16, "mean": {"r²SCAN": -0.78, "HSE06": -0.84, "DD-PBE0": -0.83, "HISS": -0.71, "HSE06, relaxed": -0.85}, "standard_deviation": {"r²SCAN": 0.37, "HSE06": 0.43, "DD-PBE0": 0.43, "HISS": 0.52, "HSE06, relaxed": 0.42}, "least": {"r²SCAN": -1.43, "HSE06": -1.64, "DD-PBE0": -1.63, "HISS": -1.66, "HSE06, relaxed": -1.62}, "most": {"r²SCAN": -0.19, "HSE06": -0.19, "DD-PBE0": -0.17, "HISS": 0.05, "HSE06, relaxed": -0.18}, "note": "At 1 of those 16 sites it rests on a form that is shallow in r²SCAN, with a filled level over the conduction edge or within 0.3 eV of it, and half or more of such forms ionised in a larger cell of an In–Ga–Zn oxide."}, "the barrier of the lowest hop found at charge +1 (the proton moves to another O), in eV": {"sites": 17, "mean": {"r²SCAN": 0.73, "HSE06": 0.75, "DD-PBE0": 0.75, "HISS": 0.8, "HSE06, relaxed": 0.74}, "standard_deviation": {"r²SCAN": 0.31, "HSE06": 0.32, "DD-PBE0": 0.32, "HISS": 0.35, "HSE06, relaxed": 0.32}, "least": {"r²SCAN": 0.21, "HSE06": 0.19, "DD-PBE0": 0.2, "HISS": 0.21, "HSE06, relaxed": 0.19}, "most": {"r²SCAN": 1.22, "HSE06": 1.21, "DD-PBE0": 1.22, "HISS": 1.38, "HSE06, relaxed": 1.2}, "HSE06's_mean_by_the_metals": {"In2W": "0.50 at 4 sites", "In3": "0.85 at 11 sites"}}, "log10 of the rate per second of the lowest hop found at charge +1 (the proton moves to another O), at 100 °C": {"sites": 17, "mean": {"r²SCAN": 3.8, "HSE06": 3.7, "DD-PBE0": 3.6, "HISS": 2.9, "HSE06, relaxed": 3.8}, "standard_deviation": {"r²SCAN": 4.2, "HSE06": 4.2, "DD-PBE0": 4.2, "HISS": 4.5, "HSE06, relaxed": 4.2}}, "log10 of the rate per second of the lowest hop found at charge +1 (the proton moves to another O), at 250 °C": {"sites": 17, "mean": {"r²SCAN": 6.3, "HSE06": 6.2, "DD-PBE0": 6.2, "HISS": 5.7, "HSE06, relaxed": 6.3}, "standard_deviation": {"r²SCAN": 3.0, "HSE06": 3.0, "DD-PBE0": 3.0, "HISS": 3.2, "HSE06, relaxed": 3.0}, "note": "At 1 of the 18 sites the hop is too fast for the theory in some method, and the mean takes its formula's rate all the same, up to kT/h."}, "log10 of the rate per second of the lowest hop found at charge +1 (the proton moves to another O), at 400 °C": {"sites": 17, "mean": {"r²SCAN": 7.8, "HSE06": 7.7, "DD-PBE0": 7.6, "HISS": 7.2, "HSE06, relaxed": 7.7}, "standard_deviation": {"r²SCAN": 2.3, "HSE06": 2.3, "DD-PBE0": 2.3, "HISS": 2.5, "HSE06, relaxed": 2.3}, "note": "At 1 of the 18 sites the hop is too fast for the theory in some method, and the mean takes its formula's rate all the same, up to kT/h."}, "the barrier of the lowest hop found at charge −1 (from H on metal to a hydroxyl), in eV": {"sites": 10, "mean": {"r²SCAN": 1.0, "HSE06": 1.0, "DD-PBE0": 1.02, "HISS": 1.17, "HSE06, relaxed": 1.0}, "standard_deviation": {"r²SCAN": 0.38, "HSE06": 0.41, "DD-PBE0": 0.42, "HISS": 0.48, "HSE06, relaxed": 0.41}, "least": {"r²SCAN": 0.32, "HSE06": 0.34, "DD-PBE0": 0.34, "HISS": 0.37, "HSE06, relaxed": 0.32}, "most": {"r²SCAN": 1.37, "HSE06": 1.46, "DD-PBE0": 1.48, "HISS": 1.73, "HSE06, relaxed": 1.46}, "note": "In r²SCAN the defect would probably ionise first at 1 of them."}, "log10 of the rate per second of the lowest hop found at charge −1 (from H on metal to a hydroxyl), at 100 °C": {"sites": 10, "mean": {"r²SCAN": 0.6, "HSE06": 0.6, "DD-PBE0": 0.3, "HISS": -1.8, "HSE06, relaxed": 0.6}, "standard_deviation": {"r²SCAN": 4.4, "HSE06": 4.7, "DD-PBE0": 4.8, "HISS": 5.5, "HSE06, relaxed": 4.7}}, "log10 of the rate per second of the lowest hop found at charge −1 (from H on metal to a hydroxyl), at 250 °C": {"sites": 10, "mean": {"r²SCAN": 4.1, "HSE06": 4.1, "DD-PBE0": 3.9, "HISS": 2.5, "HSE06, relaxed": 4.1}, "standard_deviation": {"r²SCAN": 3.0, "HSE06": 3.2, "DD-PBE0": 3.3, "HISS": 3.8, "HSE06, relaxed": 3.2}}, "log10 of the rate per second of the lowest hop found at charge −1 (from H on metal to a hydroxyl), at 400 °C": {"sites": 10, "mean": {"r²SCAN": 6.1, "HSE06": 6.1, "DD-PBE0": 6.0, "HISS": 4.8, "HSE06, relaxed": 6.2}, "standard_deviation": {"r²SCAN": 2.3, "HSE06": 2.4, "DD-PBE0": 2.4, "HISS": 2.8, "HSE06, relaxed": 2.4}}, "the barrier of the lowest hop found at charge −1 (H moves among the metals), in eV": {"sites": 14, "mean": {"r²SCAN": 0.65, "HSE06": 0.65, "DD-PBE0": 0.65, "HISS": 0.69, "HSE06, relaxed": 0.66}, "standard_deviation": {"HSE06": 0.23, "HSE06, relaxed": 0.23}, "least": {"r²SCAN": 0.22, "HISS": 0.3}, "most": {"r²SCAN": 1.01, "HSE06": 1.08, "DD-PBE0": 1.08, "HISS": 1.24, "HSE06, relaxed": 1.06}, "HSE06's_mean_by_the_metals": {"In2": "0.64 at 7 sites", "In3": "0.68 at 3 sites"}, "note": "In r²SCAN the defect would probably ionise first at 2 of them."}, "log10 of the rate per second of the lowest hop found at charge −1 (H moves among the metals), at 100 °C": {"sites": 14, "mean": {"r²SCAN": 4.1, "HSE06": 4.1, "DD-PBE0": 4.1, "HISS": 3.5, "HSE06, relaxed": 4.1}, "standard_deviation": {"r²SCAN": 3.3, "HSE06": 2.8, "DD-PBE0": 2.8, "HISS": 2.7, "HSE06, relaxed": 2.8}}, "log10 of the rate per second of the lowest hop found at charge −1 (H moves among the metals), at 250 °C": {"sites": 14, "mean": {"r²SCAN": 6.6, "HSE06": 6.6, "DD-PBE0": 6.6, "HISS": 6.2, "HSE06, relaxed": 6.6}, "standard_deviation": {"r²SCAN": 2.4, "HSE06": 2.0, "DD-PBE0": 2.0, "HISS": 1.8, "HSE06, relaxed": 2.0}}, "log10 of the rate per second of the lowest hop found at charge −1 (H moves among the metals), at 400 °C": {"sites": 14, "mean": {"r²SCAN": 8.0, "HSE06": 8.0, "DD-PBE0": 8.0, "HISS": 7.6, "HSE06, relaxed": 8.0}, "standard_deviation": {"r²SCAN": 1.9, "HSE06": 1.5, "DD-PBE0": 1.5, "HISS": 1.4, "HSE06, relaxed": 1.6}}}